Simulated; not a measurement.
{"formula": "Ba2CuN2", "space_group": "I4/mmm", "property": "orbital make-up of the electronic states", "method": {"name": "r²SCAN, with Löwdin's projections of the states", "program": "our DFT code", "known_error": "In our tests on 61 crystals, our DFT code and VASP agreed within 0.05 eV on a centre and 1 point on a share nine times in ten, but another choice of orbitals often changes a share by 10 to 60% of itself, and typically moves a centre by 0.1 eV, or by 0.3 for an early metal's d and 0.7 for a metal's p."}, "notes": ["Our DFT code projects the states on free atoms' orbitals, made orthogonal by Löwdin's method, and our own script averages over energy, so counts and shares are approximate.", "A shell's centre is the mean energy of the middle 80% of its filled states, over all its element's atoms, and its marks are the means around their 10% and 90% points. Its count includes its share of the bonds, so a formally empty shell has one too.", "What a shell has below the lowest energy that is counted, as in the 2s bands of N, O and F, is left out, so its count can be short.", "Energies are from the Fermi level, and states are counted down to −12 eV, or −17 for Ba 5p. A shell may have gaps between its marks, so its centre is a mean and needn't be a level. Weight in a distant band can pull a mark far out, and the centre too.", "Densities of states are of both spins, and are converged to about 5%, except beside narrow peaks and in dips. Those at the Fermi level are averaged over about 0.1 eV, so beside a steep edge they take in its tail.", "The rest of the states lies in shells that aren't named, such as most elements' outer s, or in no orbital, as between the atoms. Most metals' empty p shells aren't projected on, so their neighbours' counts and shares take in part of that weight.", "The empty d shell of Ba is projected on for the shares, and not for the counts.", "The d shell of Ba is wide enough to take in part of the neighbours' states, so its weight at the Fermi level can be too high.", "These states are calculated without spin–orbit coupling, which would split Ba 5p.", "The remaining notes are on the crystal's structure and ground state.", "r²SCAN can give a metal moments that are too large, or that the real one lacks, and can choose the wrong order."], "caution": "The crystal's structure or ground state is in some doubt; see the notes after the results.", "values": {"filled_shells": {"Ba 5p": {"electrons_per_atom": 5.9, "centre_eV": -12.68, "lower_mark_eV": -14.0, "upper_mark_eV": -11.8}, "Cu 3d": {"electrons_per_atom": 9.4, "centre_eV": -3.25, "lower_mark_eV": -4.3, "upper_mark_eV": -1.8}, "N 2p": {"electrons_per_atom": 4.5, "centre_eV": -1.94, "lower_mark_eV": -4.2, "upper_mark_eV": -0.5}}, "states_at_the_fermi_level_per_eV_per_atom": 0.3, "mean_states_per_eV_per_atom_in_ranges_from_the_fermi_level": {"−1.5 to 0 eV": 0.57, "−0.3 to 0 eV": 0.41, "0 to 0.3 eV": 0.32, "0 to 1.5 eV": 0.19}, "shares_at_the_fermi_level_percent": {"N 2p": 55, "Cu 3d": 22, "Ba 5d": 18, "the rest": 5}, "states_at_the_fermi_level_per_eV_per_atom_of_its_element": {"Ba 5d": 0.13, "Cu 3d": 0.34, "N 2p": 0.42}}, "structure": {"cell": {"a": 4.075, "c": 12.948}, "sites": [["Ba", "4e", 0, 0, 0.3501], ["Cu", "2a", 0, 0, 0], ["N", "4e", 0, 0, 0.1381]], "relaxed_in": "r²SCAN", "starting_structure": "a calculated one from the Alexandria database"}, "ground_state": {"method": "r²SCAN", "program": "our DFT code", "energy_above_hull_meV_per_atom": 80, "magnetic_order": "ferromagnetic", "kind_of_order_is_decided_in_this_method": false}, "notes_on_the_results": {"notes": ["Within 1.5 eV of the Fermi level the density of states, per eV and atom and averaged over about 0.1 eV, is highest (0.82) at −0.40 eV. Within 1.5 eV of the Fermi level it is lowest (0.038) at +0.70 eV.", "The remaining notes are on the crystal's structure and ground state.", "The magnetic order is undecided, since the lowest states are too close to rank with confidence."]}, "run_times": {"this_property": ["Our DFT code, r²SCAN single point with density of states, 2 runs (5 atoms, 9×9×9 k-mesh, 17×17×17 k-mesh for the density of states, spin-polarised): 24 to 26 s each on 16 vCPUs (AMD EPYC).", "Of these, the runs added for the analysis of the shells (methods run: r²SCAN) used 6.9 vCPU-minutes.", "Of these, the runs added for the analysis of the Fermi level (methods run: r²SCAN) used 6.4 vCPU-minutes.", "A calculation may also rest on runs that weren't added for it."]}}